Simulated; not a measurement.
{"series": "CH4* → CH3* + H* on CoSi(100)", "what_changes": "the layer that covers the face", "about": "These values are gathered from the members' own records, and the series may have further members that aren't given here. A pair of members is compared in the methods that have both. The methods disagree on it if two put it in opposite orders, each by more than any stated margin, and it's otherwise too close to tell if one is within that margin. Signs are counted likewise. A percentage is null where the mean size is within the margin. Agreement between methods doesn't show that they're right.", "quantities": [{"quantity": "the top above the free molecule, in eV", "methods_and_checks": ["Plane-wave PAW DFT. rev-vdW-DF2 made the structures and vibrations, from starts that learned potentials proposed, and r²SCAN+rVV10, optB88-vdW and RPBE are single points on those structures. optB88-vdW is close kin to rev-vdW-DF2, so their agreement shows little. RPBE has no dispersion, so it binds large fragments too weakly, to the slab and to each other. A star marks what is adsorbed. Energies are electronic, with no zero-point energy unless they say so. PET-MAD ran with D3 dispersion. A covered cell keeps its whole layer, and no barrier to getting through that is counted. Against 15 barriers of small molecules on Ru, Rh, Ir and NiAl, derived from measurements (three are those of functionals that match molecular beams, one of them RPBE), the mean absolute error was 0.41 eV (46% of the mean size) in rev-vdW-DF2, 0.50 (55%) in r²SCAN+rVV10, 0.35 (39%) in optB88-vdW and 0.16 (18%) in RPBE. On average rev-vdW-DF2 put the 7 from the gas 0.56 eV (77%) too low, the 5 splittings on the surface 0.29 eV (31%) too low and the 3 recombinations 0.28 eV (22%) too high. In rev-vdW-DF2, 29 differences between them of over 0.2 eV (0.87 on average) were 58% off, and 86% had the right sign. So rev-vdW-DF2 missed our pass mark (0.2 eV and 25%, with differences under 50% off and 85% right in sign). RPBE met it. Trends between faces are barely tested. No measured case had a halogen, a precursor or a large ligand, or was on Mo or a silicide. That check is of clean faces. Among spectators only two values were checked, water's binding among O on Ru and CO's barrier to burning among O on Rh (with 0.44 of a layer, against the measured 0.5), and the mean absolute error was 0.18 eV (20% of the mean size) in rev-vdW-DF2, 0.33 (37%) in r²SCAN+rVV10, 0.18 (21%) in optB88-vdW and 0.27 (30%) in RPBE. These are too few for a pass."], "members": [{"member": "none", "rev-vdW-DF2": 0.46, "r²SCAN+rVV10": 0.38, "optB88-vdW": 0.51, "RPBE": 0.95}, {"member": "CH3*, 8 in the cell, or 6.8 a nm²", "note": "Its own record lists doubts.", "rev-vdW-DF2": 0.87, "r²SCAN+rVV10": 0.85, "optB88-vdW": 0.87, "RPBE": 1.59}], "agreement": {"margin": 0.05, "all methods but RPBE": {"on_each_member's_sign": {"agree": 2, "disagree": 0}, "on_each_pair's_order": {"agree": 1, "disagree": 0}}, "all methods": {"on_each_member's_sign": {"agree": 2, "disagree": 0}, "on_each_pair's_order": {"agree": 1, "disagree": 0}}, "r²SCAN+rVV10 against rev-vdW-DF2": {"on_each_member's_sign": {"agree": 2, "disagree": 0}, "on_each_pair's_order": {"agree": 1, "disagree": 0}, "mean_difference": -0.05, "mean_absolute_difference_as_percent_of_the_mean_size": 7.5, "mean_absolute_difference_in_changes_between_members_as_percent_of_their_mean_size": 14.6}, "optB88-vdW against rev-vdW-DF2": {"on_each_member's_sign": {"agree": 2, "disagree": 0}, "on_each_pair's_order": {"agree": 1, "disagree": 0}, "mean_difference": 0.025, "mean_absolute_difference_as_percent_of_the_mean_size": 3.8, "mean_absolute_difference_in_changes_between_members_as_percent_of_their_mean_size": 12.2}, "RPBE against rev-vdW-DF2": {"on_each_member's_sign": {"agree": 2, "disagree": 0}, "on_each_pair's_order": {"agree": 1, "disagree": 0}, "mean_difference": 0.605, "mean_absolute_difference_as_percent_of_the_mean_size": 91.0, "mean_absolute_difference_in_changes_between_members_as_percent_of_their_mean_size": 56.1}}}]}